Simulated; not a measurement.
{"material": "amorphous Sb₂₅Ge₂₁Se₅₄", "nominal_atomic_percent": {"Ge": 21.0, "Sb": 25.0, "Se": 54.0}, "how_its_cells_were_made": "A learned potential (a NEP) cooled 6 melts of about 100 atoms (starting temperature 1200 K) at 0.7 K/ps, under 0.3 GPa, and another, PET-MAD, annealed them. VASP, in r²SCAN+rVV10 without spin, then relaxed each glass's atoms and volume at 0 K. The melts were cooled under a load, which was chosen to bring six trial glasses near their measured densities. So fast a quench leaves more disorder than a real glass has, and the composition may really crystallise or unmix.", "cell": "Number 4 of 6. One cell's values scatter about the glass's.", "atoms_in_the_cell": {"Ge": 22, "Sb": 26, "Se": 56}, "structure": {"method": "A learned potential's quench, last relaxed in r²SCAN+rVV10 by our DFT code.", "cubic_cell_side_angstrom": 14.587, "positions_angstrom": {"Ge": [[1.4, 13.06, 0.86], [14.35, 10.25, 8.13], [7.78, 0.13, 3.65], [10.94, 7.46, 6.59], [5.67, 12.17, 8.41], [3.24, 8.59, 5.14], [0.64, 14.05, 5.35], [1.91, 9.68, 2.42], [10.03, 2.46, 1.08], [10.41, 3.8, 11.98], [13.41, 10.75, 0.76], [10.89, 10.25, 8.88], [10.27, 8.79, 0.16], [12.79, 3.41, 9.73], [11.86, 1.89, 12.6], [12.63, 13.45, 8.57], [6.06, 11.04, 4.88], [10.89, 0.02, 9.86], [12.48, 1.62, 5.66], [6.18, 10.31, 1.09], [5.52, 2.53, 4.18], [4.04, 14.18, 11.41]], "Sb": [[4.35, 4.93, 11.94], [1.68, 7.22, 9.69], [1.42, 3.04, 3.74], [7.4, 7.65, 3.28], [4.61, 14.41, 6.06], [4.5, 5.38, 6.52], [8.67, 3.86, 5.18], [8.4, 3.79, 10.2], [4.51, 7.28, 10.3], [8.03, 12.59, 10.99], [4.26, 12.7, 3.75], [8.3, 9.2, 12.98], [2.4, 2.08, 0.01], [6.43, 7.69, 14.47], [0.62, 13.42, 12.89], [8.02, 10.4, 3.19], [11.81, 6.01, 2.77], [12.5, 4.32, 6.06], [9.77, 7.14, 10.0], [4.23, 8.76, 12.84], [13.37, 10.92, 5.64], [4.72, 3.0, 9.79], [10.14, 13.19, 4.06], [6.43, 1.39, 14.39], [0.93, 6.45, 13.46], [12.38, 5.4, 14.51]], "Se": [[1.74, 10.46, 4.71], [12.14, 5.26, 11.1], [2.63, 12.26, 11.66], [0.87, 8.46, 11.86], [12.43, 2.02, 0.27], [9.48, 7.02, 1.7], [13.72, 11.32, 13.04], [14.36, 5.05, 4.42], [6.2, 13.44, 2.21], [7.35, 3.78, 2.98], [7.69, 6.17, 11.17], [8.76, 6.61, 5.36], [4.77, 14.08, 13.67], [3.88, 4.52, 4.12], [12.13, 7.88, 13.61], [2.79, 1.44, 10.66], [11.86, 9.05, 4.83], [11.3, 11.96, 7.15], [9.18, 8.93, 7.87], [10.31, 0.66, 5.69], [2.26, 6.9, 6.4], [5.88, 14.16, 9.82], [9.59, 14.59, 1.93], [4.65, 3.13, 0.68], [6.56, 10.61, 9.97], [6.92, 2.09, 11.97], [14.5, 8.74, 1.53], [7.24, 12.33, 6.59], [3.55, 12.38, 7.44], [9.84, 4.9, 14.0], [10.86, 2.23, 8.89], [1.95, 9.64, 8.7], [5.34, 9.08, 6.13], [2.34, 1.09, 6.07], [12.72, 8.7, 9.03], [10.88, 14.35, 12.21], [11.03, 3.58, 3.15], [3.28, 6.92, 14.42], [13.83, 1.89, 11.22], [11.09, 10.74, 1.27], [8.91, 13.9, 8.84], [13.88, 0.52, 7.36], [14.42, 12.26, 9.46], [2.99, 3.97, 8.03], [9.8, 5.22, 8.3], [13.83, 1.01, 3.8], [2.36, 0.33, 2.03], [14.04, 12.57, 2.15], [7.68, 11.47, 14.0], [2.87, 11.15, 0.82], [6.5, 3.09, 6.47], [1.08, 3.91, 1.29], [10.48, 11.16, 10.97], [14.2, 4.19, 8.03], [1.75, 4.55, 11.87], [3.5, 7.97, 2.84]]}}, "density": {"method": "The volume that VASP's r²SCAN+rVV10 gave after the learned potential's quench.", "known_error": "It was about 4% under the measured density in 32 chalcogenide glasses and films.", "g_per_cm3": 4.91}, "thermal_conductivity": {"method": "Calculated by the harmonic theory of Allen and Feldman, in r²SCAN+rVV10 without spin, by our plane-wave PAW DFT code. That relaxed the cell's atoms again at its volume, to 0.003 eV/Å, and found its force constants by perturbation theory, at 300 eV and Γ. They were interpolated to 4×4×4 wavevectors, with the long-ranged forces of the Born charges. A mode's diffusivity sums its couplings to the others by the heat flux, and we gave that sum's delta function a Gaussian's standard deviation of 0.35 meV, which is four spacings of the lower half of the modes. The modes have Bose–Einstein statistics, and the structure is frozen at every temperature. Anharmonicity, the long free paths of sound waves, any electrons' heat and a film's interfaces are left out.", "known_error": "It usually reads low, and it failed its check on changes. For about 35 chalcogenide glasses and films at room temperature, it gave a median of about 0.75 of the measured value, and 0.6 to 1.15 for eight in ten. Most bulk selenides read about 0.7, as did Ge₂Sb₂Te₅, the best-measured film, while one laboratory's films and two Te-rich glasses mostly read high. It followed the changes among bulk Ge–Ga–Se glasses, but among like tellurides it did worse than assuming none. Other temperatures are unchecked, and many such glasses soften or crystallise below 600 K.", "at_300_k_w_per_m_k": 0.147, "along_x_y_and_z_at_300_k_w_per_m_k": [0.145, 0.15, 0.146], "by_temperature_w_per_m_k": {"100 K": 0.134, "150 K": 0.142, "200 K": 0.145, "250 K": 0.146, "300 K": 0.147, "400 K": 0.148, "500 K": 0.148, "600 K": 0.149}}, "dielectric_response": {"method": "Perturbation theory in r²SCAN+rVV10 by our DFT code, on one shifted k-point, with the ions' part from the harmonic modes at Γ. One soft mode can dominate that part in a cell.", "known_error": "These weren't checked against measurements, and defect levels in a quenched cell's gap can inflate them. In 99 chalcogenide cells the electronic constant was a median 6% above that of a method in VASP, and the static one 9%. In this cell, the program warned that the k-points may be too few for this response.", "electronic_dielectric_constant": 10.7, "static_dielectric_constant": 19.2, "mean_born_charges_e": {"Ge": 2.24, "Sb": 2.0, "Se": -1.81}}, "run_times": ["r²SCAN+rVV10 relaxation, perturbation theory with a field and Allen–Feldman sums in our DFT code (104 atoms): 1,012 s on 16 vCPUs (AMD EPYC)."]}